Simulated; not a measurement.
{"fragment": "SiBrCl", "formula": "SiBrCl", "face": "tetragonal MoSi₂(112)", "about": "Part of a network of reactions for the thermal atomic layer deposition of MoSi2 on itself. The slab was cut from the crystal at rev-vdW-DF2's lattice (a = 3.215, c = 7.867 Å), and is 8.3 Å thick, with its lowest 57% of atoms held and Si outermost. In rev-vdW-DF2 it had the lowest surface energy of 19 endings of 9 low-index faces that aren't polar, each in its smallest cell, at chemical potentials midway between those of the film's equilibria with its two neighbouring solids. In rev-vdW-DF2's tests of this slab with Cl, CO and an adatom, a finer k-mesh than the energies' moved an energy of adsorption by up to 0.02 eV (1.8%), a wider cell (where the site was the same) by 0.03 eV (2.3%), and more held layers by 0.09 eV (7.4%), where the percentages are of those energies' mean size. Its outer atoms shift off their symmetric places, in patterns that lie within 0.02 eV a cell of one another. The film is taken to be this form of the crystal, though it may grow in another, or be amorphous.", "method": "Plane-wave PAW DFT. rev-vdW-DF2 made the structures and vibrations, from starts that learned potentials proposed, and r²SCAN+rVV10, optB88-vdW and RPBE are single points on those structures. optB88-vdW is close kin to rev-vdW-DF2, so their agreement shows little, and RPBE has no dispersion, so it binds large fragments too weakly. A star marks what is adsorbed. Each fragment is alone in its cell on a clean face, where a film that grows is crowded and rough. Energies are electronic, with no zero-point energy unless they say so. The slab is Mo24Si60, with its lowest 48 atoms held, in a cell of 1.24 nm² by 25 Å, with a dipole correction. Its k-mesh is 2×2 shifted for structures and 3×3 for energies, which are extrapolated from a Gaussian smearing of 0.2 eV. Each energy had a search for lower electronic states. rev-vdW-DF2's also tested for a magnet, and the other methods have spin only where it found one. Free molecules and solids were relaxed in rev-vdW-DF2 too, in cells and meshes of their own, and each method has one cutoff for them and the slab. Atoms count as bonded within 1.22 times the sum of their covalent radii plus 0.1 Å, and hollows of different stacking aren't told apart. Wavenumbers are with the slab held still, so by the reduced mass the stretch of a bond to one of its atoms is too low, by up to about half where that atom is much the lighter.", "search": "The learned potential PET-MAD relaxed 112 starts, which were made by docking it at random sites. It then tried 64 changes to the lowest. Another learned potential relaxed 144 more starts. DFT relaxed 5 of the proposed structures.", "known_errors": ["Against 9 binding energies of H, O and small molecules on Ru, Rh and Ir, derived from measurements, the mean absolute error was 0.33 eV (29% of the mean size) in rev-vdW-DF2, 0.49 (43%) in r²SCAN+rVV10, 0.33 (29%) in optB88-vdW and 0.29 (25%) in RPBE. In rev-vdW-DF2, all of them were too strong. RPBE's error is mostly that of NH₃ and two alkanes, which it binds too weakly or not at all. In rev-vdW-DF2, 7 differences between them of over 0.2 eV (0.61 on average) were 25% off, and 100% had the right sign. So rev-vdW-DF2 missed our pass mark (0.2 eV and 25%, with differences under 50% off and 85% right in sign). Trends between faces are barely tested. No measured case had a halogen, a precursor or a large ligand, or was on Mo or a compound.", "A random 75 early fragments were searched again, about three times as hard and from another seed. In rev-vdW-DF2 that found a state over 0.1 eV lower (3% of a mean formation energy) in 6 of them, by at most 0.8 eV. The larger ones among them had had about 50 to 65 starts on PET-MAD, where later ones have 112."], "first_starts_that_became_something_else_on_PET-MAD": {"SiBr* + Cl*": 16, "SiCl* + Br*": 13, "Br* + Cl* + Si*": 1}, "formation_energy_eV": {"reaction": "HCl(g) + SiH4(g) + HBr(g) → SiBrCl* + 3 H2(g)", "rev-vdW-DF2": -2.38, "r²SCAN+rVV10": -2.46, "optB88-vdW": -2.4, "RPBE": -1.52, "range": "0.94 eV, 43% of their mean size (0.08 eV without RPBE)", "signs": "agree"}, "in_rev-vdW-DF2": {"bonded": "Si to 1 Mo and 1 Si", "bonds_to_the_slab_Å": {"Si2–Si(s)": [2.28], "Si2–Mo(s)": [2.54]}, "own_bonds_Å": {"Cl1–Si2": 2.1, "Si2–Br3": 2.26}, "bader_charge_e": -0.13, "bader_charges_e": {"Cl1": -0.74, "Si2": 1.25, "Br3": -0.64}, "work_function_eV": {"clean": 4.58, "with_it": 4.92}, "d_band_centre_of_the_bonded_atoms_when_clean_eV": -0.28, "largest_move_of_a_slab_atom_Å": 0.27, "wavenumbers_cm-1": "28 45 70 89 118 187 271 423 491", "poses_and_their_eV_above_it_on_the_structures_mesh": [["Si to 1 Mo and 1 Si", 0.0], ["Si to 2 Si", 0.09]], "structure_Å": "Cl1 0.00 0.00 2.66; Si2 -1.46 0.80 1.38; Br3 -2.69 2.16 2.69; Mo(s) -1.06 1.18 -1.10; Si(s) -2.61 -0.74 0.16"}, "run_times": ["a search for a fragment's poses with the learned potential PET-MAD (87 atoms): 534 s on 16 vCPUs (AMD EPYC).", "relaxations with a learned potential, and not DFT (87 atoms): 17 s on one shared H100.", "rev-vdW-DF2 relaxation of a slab, 6 runs (84 to 87 atoms): 23 to 110 s each on 16 vCPUs (AMD EPYC).", "rev-vdW-DF2 single point on a slab, with a search for lower electronic states, 3 runs (84 to 87 atoms): 16 to 218 s each on 16 vCPUs (AMD EPYC).", "r²SCAN+rVV10 single point on a slab, with a search for lower electronic states, 2 runs (84 to 87 atoms): 92 to 130 s each on 16 vCPUs (AMD EPYC).", "optB88-vdW single point on a slab, with a search for lower electronic states, 2 runs (84 to 87 atoms): 29 to 42 s each on 16 vCPUs (AMD EPYC).", "RPBE single point on a slab, with a search for lower electronic states, 2 runs (84 to 87 atoms): 29 to 41 s each on 16 vCPUs (AMD EPYC).", "rev-vdW-DF2 force constants of an adsorbate by finite differences in the DFT code (87 atoms): 248 s on 16 vCPUs (AMD EPYC)."]}